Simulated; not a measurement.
{"formula": "CdGaON", "space_group": "Pca2_1", "property": "point defect", "of": {"defect": "N on O's site"}, "method": {"name": "DD-RSH-CAM supercell at one k-point, with the atoms held where r²SCAN left them after a search in PBEsol, and corrected for its size", "program": "VASP 6.6.1, with our DFT code for the band gap and the permittivities, and pydefect 0.10.1 for the correction"}, "notes": ["Charges from +1 to −1 were calculated, in a supercell of 64 atoms whose images lie 10.5 Å apart. There, at one mean-value k-point, away from Γ, VASP relaxed nine defect structures with PBEsol, and then, with r²SCAN, the best at each charge that the defect held. A relaxation stops, often at its first step in the second functional, once it is predicted to gain under 4 meV more in the first or 8 meV in the second, and that gain is counted. One that runs out of steps may have up to 50 meV left. The size correction (after Kumagai and Oba) uses a static permittivity of 10.1 to 12.8 by axis.", "Only the nearest neighbours are listed, so longer bonds may be left out.", "In our tests on nine oxides of Zn, Cd or main-group metals, DD-RSH-CAM's gap was always wider than the measured one, by 0.7 eV on average. So this gap may be too wide, and levels may lie nearer one edge or both than is given.", "The remaining notes are on the crystal's structure and ground state.", "The gap of an oxide of Zn, Cd, In or tetravalent Sn in r²SCAN is often half the real one."], "values": {"host_band_gap_eV": 2.08, "stable_charges": [0, -1], "transition_levels": [{"charges": "0/-1", "above_valence_band_eV": 1.4, "below_conduction_band_eV": 0.68}]}, "structure": {"cell": {"a": 5.803, "b": 6.92, "c": 5.347}, "sites": [["Cd", "4a", 0.0711, 0.1448, 0], ["Ga", "4a", 0.0909, 0.6051, 0.0097], ["O", "4a", 0.0479, 0.1516, 0.4268], ["N", "4a", 0.1042, 0.5937, 0.3694]], "relaxed_in": "r²SCAN", "starting_structure": "a calculated one from the Open Quantum Materials Database"}, "ground_state": {"method": "r²SCAN", "program": "our DFT code", "energy_above_hull_meV_per_atom": 51, "magnetic_order": "none"}, "notes_on_the_results": {"notes": ["VASP then ran DD-RSH-CAM on three of the defect's structures and on the perfect cell, with the atoms held. Those are the states that were stable in r²SCAN or might become so, and the hybrid hasn't tested any other charge. The valence-band top is the perfect cell's highest level, moved by r²SCAN's step from its k-point to the true top, and the gap of 2.1 eV is DD-RSH-CAM's by our DFT code. DD-RSH-CAM's share of exact exchange falls from 100% at short range to 18% at long range, which is the inverse of the crystal's electronic permittivity, and is half way between at 0.4 Å.", "As the Fermi level rises through the gap, the defect's charge goes from 0 to −1. (0/−1) lies 1.40 eV above the valence-band top and 0.68 eV below the conduction-band bottom. No positive state was found to be stable in the gap.", "Counting from the valence-band top, the study from r²SCAN's energies, in HSE06's gap of 1.7 eV, has (0/−1) at 0.99 eV. That puts (0/−1) 0.67 eV below HSE06's conduction-band bottom.", "At a charge of −1, it has 1 Ga at 1.90 Å and 3 Cd at 2.13 to 2.22 Å, where O had 1 Ga at 1.92 Å and 3 Cd at 2.20 to 2.29 Å. At a charge of 0, with one unpaired electron and 64% of the atoms' spin on one N, it has 1 Ga at 1.92 Å and 3 Cd at 2.19 to 2.33 Å, where O had 1 Ga at 1.92 Å and 3 Cd at 2.20 to 2.29 Å."], "on_the_method": {"known_error": "This sort of defect wasn't checked systematically, but donors' levels deeper than 0.1 eV were 0.4 eV from measured ones on average, and anion vacancies' 0.2 eV."}}, "run_times": {"this_property": ["Our DFT code, r²SCAN DFPT permittivity and Born charges with their ground state (16 atoms, 120 k-points, 1,188-point k-mesh for the density and further k-points of its own for the field's response): 6.1 min on 16 vCPUs (AMD EPYC).", "Our DFT code, RPA@r²SCAN dielectric matrix at one q-point with its ground state (16 atoms, 2 k-points, 896 empty bands, 150 eV screening cutoff): 16 s on 16 vCPUs (AMD EPYC).", "Our DFT code, DD-RSH-CAM single point (16 atoms, 90 k-points): 1.7 min on 16 vCPUs (AMD EPYC).", "Our DFT code, r²SCAN single point (16 atoms, 48 k-points): 13 s on 4 vCPUs (Intel Xeon 6975P-C).", "Our DFT code, HSE06 single point (16 atoms, 90 k-points): 99 s on 16 vCPUs (AMD EPYC).", "Our DFT code, r²SCAN single point with band energies (16 atoms, 108 k-points, bands at 4 k-points): 3 s on one H100 GPU.", "Our DFT code, r²SCAN DFPT Γ-point phonons, permittivity and Born charges with their ground state (16 atoms, 120 k-points, 1,188-point k-mesh for the density and further k-points of its own for the field's response): 8.2 min on 16 vCPUs (AMD EPYC).", "pydefect, finite-size charge corrections, 16 runs: 2 to 4 s each on 4 vCPUs, summing to 40 s.", "Its runs, timed or not, include those on the perfect crystal, and the semilocal search for the defect's structures."]}}